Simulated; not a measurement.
{"formula": "Bi2ZrO5", "space_group": "Pnma", "property": "phonon spectrum", "method": {"name": "harmonic phonons by finite displacements in r²SCAN", "program": "Our DFT code for the forces and phonopy 4.13 for the interpolation, with our own scripts for the force constants and sums", "known_error": "In our tests of r²SCAN, 11 of 136 crystals with a measured structure had an imaginary mode, and in 7 crystals whose lowest mode was at 20i to 73i cm⁻¹, VASP's lay within 9 cm⁻¹ of it."}, "notes": ["The force constants are from frozen waves at 8 distinct wavevectors, on a superlattice that is at least 12 Å across.", "The LO–TO splitting is from Born charges and ε∞ found by perturbation theory in our DFT code with r²SCAN.", "The optical frequencies at Γ are without the shift of the longitudinal modes.", "The zone's boundary is listed only where a wave doubles the cell.", "The dispersion's lines are in the reciprocal axes of the conventional cell, and run from Γ up to the wave that doubles the primitive cell. A point with * is interpolated, which is least sure for the lowest branches, and can make a real mode imaginary. At ζ = 0 the longitudinal modes have their shift for that direction. A mode with * that lies below the lowest calculated one may be the interpolation's own error. Only the lowest and the highest modes are listed, and … stands for the rest.", "A negative frequency is an imaginary one.", "Wavevectors q are in the reciprocal axes of the conventional cell.", "The vibrations are calculated without spin–orbit coupling, which can shift them with such heavy atoms.", "The remaining notes are on the crystal's structure and ground state.", "The gap in r²SCAN is typically 20 to 30% too narrow, by our tests.", "With spin–orbit coupling a gap in r²SCAN is usually too narrow, so it needn't be nearer the real one than the gap without."], "caution": "Some of these results are doubtful; see the notes after them.", "structure": {"cell": {"a": 9.943, "b": 6.845, "c": 6.28}, "sites": [["Bi", "8d", 0.1731, 0.0003, 0.0208], ["Zr", "4c", 0.4978, 0.25, 0.9387], ["O", "4c", 0.2069, 0.25, 0.6632], ["O", "4c", 0.314, 0.25, 0.1345], ["O", "4c", 0.4917, 0.25, 0.587], ["O", "8d", 0.0843, 0.0308, 0.3464]], "relaxed_in": "r²SCAN", "starting_structure": "a calculated one from the Alexandria database"}, "values": {"has_imaginary_modes": true, "most_imaginary_frequency_cm-1": -19, "most_imaginary_at": "q = (0, 0, 1/2)", "highest_frequency_cm-1": 636, "optical_frequencies_at_gamma_cm-1": [-8, -7, 24, 26, 53, 55, 64, 65, 69, 70, 70, 84, 89, 104, 106, 110, 112, 124, 128, 128, 128, 129, 131, 142, 147, 159, 159, 168, 176, 189, 189, 194, 201, 202, 213, 229, 230, 236, 239, 241, 242, 248, 259, 268, 272, 281, 285, 287, 292, 297, 310, 314, 315, 316, 320, 322, 329, 339, 340, 342, 343, 344, 358, 360, 378, 379, 394, 395, 396, 400, 407, 415, 426, 428, 431, 435, 438, 451, 462, 468, 469, 471, 487, 495, 532, 532, 549, 552, 561, 597, 605, 610, 611], "highest_longitudinal_frequency_at_gamma_cm-1": 636, "frequencies_at_zone_boundary_cm-1": {"q = (0, 0, 1/2)": [-19, -19, 11, 11, 43, 43, 51, 51, 69, 69, 82, 82, 93, 93, 94, 94, 101, 101, 110, 110, 111, 111, 128, 128, 139, 139, 144, 144, 159, 159, 181, 181, 189, 189, 201, 201, 206, 206, 216, 216, 234, 234, 236, 236, 256, 256, 263, 263, 276, 276, 300, 300, 302, 302, 311, 311, 317, 317, 332, 332, 344, 344, 353, 353, 365, 365, 367, 367, 387, 387, 394, 394, 398, 398, 411, 411, 427, 427, 446, 446, 464, 464, 474, 474, 511, 511, 514, 514, 537, 537, 552, 552, 613, 613, 625, 625], "q = (1/2, 0, 1/2)": [-19, -19, 7, 7, 46, 46, 68, 68, 70, 70, 78, 78, 95, 95, 96, 96, 101, 101, 114, 114, 116, 116, 131, 131, 137, 137, 148, 148, 171, 171, 173, 173, 182, 182, 202, 202, 214, 214, 216, 216, 235, 235, 244, 244, 263, 263, 263, 263, 264, 264, 297, 297, 303, 303, 304, 304, 312, 312, 342, 342, 347, 347, 364, 364, 365, 365, 366, 366, 376, 376, 387, 387, 405, 405, 411, 411, 442, 442, 445, 445, 446, 446, 474, 474, 510, 510, 515, 515, 540, 540, 552, 552, 614, 614, 624, 624], "q = (1/2, 0, 0)": [-14, -14, 18, 18, 42, 42, 49, 49, 61, 61, 78, 78, 81, 81, 94, 94, 102, 102, 118, 118, 123, 123, 127, 127, 135, 135, 144, 144, 150, 150, 176, 176, 201, 201, 205, 205, 212, 212, 226, 226, 233, 233, 242, 242, 255, 255, 279, 279, 288, 288, 304, 304, 309, 309, 321, 321, 330, 330, 339, 339, 340, 340, 343, 343, 360, 360, 362, 362, 397, 397, 397, 397, 405, 405, 410, 410, 439, 439, 450, 450, 469, 469, 473, 473, 482, 482, 530, 530, 554, 554, 559, 559, 605, 605, 609, 609], "q = (0, 1/2, 1/2)": [42, 42, 49, 49, 79, 79, 80, 80, 84, 84, 90, 90, 91, 91, 92, 92, 106, 106, 107, 107, 117, 117, 122, 122, 140, 140, 145, 145, 172, 172, 184, 184, 196, 196, 200, 200, 216, 216, 220, 220, 228, 228, 238, 238, 251, 251, 264, 264, 265, 265, 273, 273, 301, 301, 305, 305, 319, 319, 323, 323, 324, 324, 342, 342, 354, 354, 364, 364, 386, 386, 386, 386, 408, 408, 433, 433, 440, 440, 468, 468, 468, 468, 470, 470, 510, 510, 510, 510, 540, 540, 540, 540, 614, 614, 618, 618], "q = (0, 1/2, 0)": [43, 43, 44, 44, 60, 60, 65, 65, 77, 77, 87, 87, 93, 93, 96, 96, 106, 106, 109, 109, 120, 120, 120, 120, 153, 153, 154, 154, 188, 188, 193, 193, 198, 198, 200, 200, 213, 213, 219, 219, 235, 235, 244, 244, 250, 250, 257, 257, 273, 273, 285, 285, 293, 293, 295, 295, 318, 318, 334, 334, 346, 346, 346, 346, 358, 358, 366, 366, 383, 383, 403, 403, 411, 411, 418, 418, 451, 451, 473, 473, 477, 477, 481, 481, 494, 494, 511, 511, 533, 533, 561, 561, 602, 602, 610, 610], "q = (1/2, 1/2, 1/2)": [48, 48, 48, 48, 78, 78, 78, 78, 90, 90, 90, 90, 92, 92, 92, 92, 105, 105, 105, 105, 116, 116, 116, 116, 136, 136, 136, 136, 183, 183, 183, 183, 193, 193, 193, 193, 221, 221, 221, 221, 232, 232, 232, 232, 243, 243, 243, 243, 284, 284, 284, 284, 294, 294, 294, 294, 315, 315, 315, 315, 339, 339, 339, 339, 361, 361, 361, 361, 391, 391, 391, 391, 411, 411, 411, 411, 458, 458, 458, 458, 472, 472, 472, 472, 509, 509, 509, 509, 541, 541, 541, 541, 616, 616, 616, 616], "q = (1/2, 1/2, 0)": [49, 49, 49, 49, 60, 60, 60, 60, 84, 84, 84, 84, 93, 93, 93, 93, 110, 110, 110, 110, 117, 117, 117, 117, 148, 148, 148, 148, 176, 176, 176, 176, 195, 195, 195, 195, 224, 224, 224, 224, 245, 245, 245, 245, 250, 250, 250, 250, 272, 272, 272, 272, 296, 296, 296, 296, 324, 324, 324, 324, 350, 350, 350, 350, 364, 364, 364, 364, 394, 394, 394, 394, 415, 415, 415, 415, 463, 463, 463, 463, 475, 475, 475, 475, 502, 502, 502, 502, 549, 549, 549, 549, 606, 606, 606, 606]}, "dispersion_cm-1": {"(ζ, 0, 0)": {"ζ = 0": [-8, -7, 0, 0, 0, 24, 26, 53, 55, 64, 65, 69, 70, 70, 84, 98, 104, "…", 565, 602, 605, 610, 611], "ζ = 1/4*": [-17, -9, 12, 23, 24, 40, 44, 52, 58, 62, 62, 70, 76, 77, 89, "…", 563, 603, 606, 609, 611], "ζ = 1/2": [-14, -14, 18, 18, 42, 42, 49, 49, 61, 61, 78, 78, 81, 81, 94, 94, 102, 102, 118, 118, 123, 123, 127, 127, 135, 135, 145, 145, 150, 150, "…", 530, 530, 554, 554, 559, 559, 605, 605, 609, 609]}, "(0, ζ, 0)": {"ζ = 0": [-8, -7, 0, 0, 0, 26, 53, 55, 63, 64, 65, 69, 70, 84, 89, 104, 106, "…", 564, 597, 605, 610, 611], "ζ = 1/24*": [-10, -4, 6, 11, 11, 28, 53, 56, 61, 65, 66, 69, 70, 84, 90, "…", 564, 597, 604, 610, 611], "ζ = 1/4*": [22, 27, 41, 50, 51, 54, 55, 61, 62, 65, 66, 73, 91, 94, 94, "…", 563, 599, 603, 610, 611], "ζ = 1/2": [43, 43, 44, 44, 60, 60, 65, 65, 77, 77, 87, 87, 93, 93, 96, 96, 106, 106, 109, 109, 120, 120, 120, 120, 153, 153, 154, 154, 188, 188, "…", 511, 511, 533, 533, 561, 561, 602, 602, 610, 610]}, "(0, 0, ζ)": {"ζ = 0": [-8, -7, 0, 0, 0, 24, 26, 53, 55, 64, 65, 69, 70, 71, 84, 89, 104, "…", 574, 597, 605, 611, 636], "ζ = 1/4*": [-22, -10, -3, 16, 33, 45, 46, 48, 63, 63, 67, 80, 85, 85, 86, "…", 556, 604, 614, 617, 632], "ζ = 1/3*": [-23, -13, 4, 15, 42, 44, 46, 50, 66, 67, 71, 85, 86, 88, 89, "…", 554, 607, 615, 620, 629], "ζ = 1/2": [-19, -19, 11, 11, 43, 43, 51, 51, 69, 69, 82, 82, 93, 93, 94, 94, 101, 101, 110, 110, 111, 111, 128, 128, 139, 139, 144, 144, 159, 159, "…", 514, 514, 537, 537, 552, 552, 613, 613, 625, 625]}}, "density_of_states": {"bin_width_cm-1": 40, "percent_of_modes": [2, 9, 12, 7, 6, 9, 8, 8, 8, 7, 6, 7, 4, 5, 0, 4], "percent_imaginary": 0.3}, "mean_frequency_cm-1": null, "zero_point_energy_meV_per_atom": null, "vibrational_entropy_J_per_K_mol_atoms": null, "isochoric_heat_capacity_J_per_K_mol_atoms": null}, "ground_state": {"method": "r²SCAN", "program": "our DFT code", "energy_above_hull_meV_per_atom": 53, "magnetic_order": "none"}, "notes_on_the_results": {"notes": ["There are imaginary modes at 4 of the 8 wavevectors that were calculated. The lowest calculated mode is 19i cm⁻¹ at q = (0, 0, 1/2). It has 91% of its kinetic energy on Bi, and moves the atoms mostly along b. Bi moves furthest. So the crystal would probably distort at 0 K, unless zero-point motion prevents it. Heat can make such a structure stable, which harmonic phonons can't show.", "The sums over the modes don't count as values, since they need every mode to be real. With every imaginary mode, which is 0.3% of all, taken as a real one of the same size, the sums over the zone give a mean frequency of 280 cm⁻¹, a zero-point energy of 52.1 meV per atom, and at 298 K an entropy of 25.5 and a heat capacity of 20.8 J/(K·mol of atoms). The lowest gap in the spectrum runs from 574 to 597 cm⁻¹.", "The remaining notes are on the crystal's structure and ground state.", "The ground state's band edges weren't searched for again with spin–orbit coupling, so its gap with that may be too wide."]}, "run_times": {"this_property": ["Our DFT code, r²SCAN single point (32 atoms, 64 k-points): 53 s on 4 vCPUs (AMD EPYC).", "Our DFT code, r²SCAN single point, 118 runs: from 28 s (32 atoms, 64 k-points) to 2.9 min (64 atoms, 32 k-points) on 16 vCPUs (AMD EPYC), summing to 3.0 h.", "Our DFT code, r²SCAN DFPT permittivity and Born charges with their ground state (32 atoms, 36 k-points, further k-points of its own for the field's response): 2.4 min on 16 vCPUs (AMD EPYC).", "phonopy, phonon spectrum and thermal properties from given force constants (32 atoms): 7 s on 4 vCPUs (AMD EPYC).", "phonopy, phonon density of states from given force constants (32 atoms): 3 s on 4 vCPUs (AMD EPYC).", "phonopy, phonon dispersion from given force constants (32 atoms): 2 s on 4 vCPUs (AMD EPYC).", "Together these used 48 vCPU-hours."]}}